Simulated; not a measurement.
{"formula": "Cu2In2Se3S", "space_group": "C2", "property": "lattice thermal conductivity", "of": {"temperature_K": 300}, "method": {"name": "the phonons' Boltzmann equation with three-phonon, four-phonon and isotope scattering, and wave-like tunnelling between branches, on forces from r²SCAN", "program": "The DFT code, phono3py 4.13 and FourPhonon 1.3, with our own scripts for the force constants", "known_error": "In our test of r²SCAN near 300 K on 44 crystals that are bonded in three dimensions, it lay typically 13% above single crystals' measured values and 50% above polycrystals', and one in ten was off by a factor of 2."}, "notes": ["Se and S are ordered here on sites with like surroundings, over which a real sample may mix them at random. The conductivity is the ordered model's. Scattering by disorder is left out, so the disordered alloy's may be several times lower, above all where it mixes unlike masses.", "The conductivity is a mean over directions, for the perfect lattice as it is at 0 K, whether or not that survives to this temperature.", "The force constants were fitted to the forces in 178 randomly displaced supercells, without the long-range forces of Born charges, for which the crystal's gap in r²SCAN is too narrow.", "The strongest bonds set the cubic forces' share, which says little of a loosely held atom.", "The carriers' medians are weighted by the heat that each mode carries, and that of the free path needn't be the product of the other two. These medians follow whichever modes still carry the heat, so more scattering can raise them.", "Branches are counted from the lowest at each wavevector.", "The phonons' mesh has 1,210 wavevectors, and a listed mode's share of the heat is that of all its equivalent wavevectors together. The modes nearest Γ also stand for the longer waves that the mesh misses, so their shares, and those of the lowest frequencies, depend on the mesh. The four-phonon rates are sampled at random, so the lifetime and share of a mode that is scattered mostly that way can be far off.", "Tunnelling between branches is in the conductivity, and is left out of the shares of the heat and of the medians. Tunnelling isn't calculated again for any figure in grains, with one isotope or without four-phonon scattering.", "The grains' walls are taken to scatter every phonon.", "Wavevectors q are in the reciprocal axes of the conventional cell.", "The remaining notes are on the crystal's structure and ground state.", "r²SCAN puts Cu's and Ag's filled d levels too high, so such a compound's gap is typically 0.6 to 1.1 eV too narrow, and can close."], "structure": {"cell": {"a": 12.877, "b": 5.727, "c": 5.735, "beta": 116.41}, "sites": [["Cu", "4c", 0.1179, 0, 0.8516], ["In", "4c", 0.1237, 0.4809, 0.3778], ["Se", "2a", 0, 0.7673, 0], ["Se", "4c", 0.2502, 0.2363, 0.2174], ["S", "2b", 0, 0.215, 0.5]], "relaxed_in": "r²SCAN", "starting_structure": "a calculated one, made by putting other elements into a structure from the Materials Project or the Crystallography Open Database and relaxing it with the learned potential PET-OMat"}, "values": {"conductivity_W_per_m_K": 5.9, "conductivity_by_axis_W_per_m_K": {"a": 6.2, "b": 5.7, "c": 5.8}, "isotopically_pure_conductivity_W_per_m_K": 6.0, "conductivity_in_100_nm_grains_W_per_m_K": 2.4, "lattice_thermal_diffusivity_mm2_per_s": 3.6, "isochoric_heat_capacity_MJ_per_m3_K": 1.66, "heat_carriers": {"median_free_path_nm": 240, "median_speed_km_per_s": 2.3, "median_lifetime_ps": 98, "percent_of_heat_capacity_that_carries_half_the_heat": 0.35}, "frequency_below_which_heat_is_carried_cm-1": {"50%": 26, "90%": 56}, "percent_of_heat_by_frequency_cm-1": {"0 to 20": 23, "20 to 30": 34, "30 to 40": 21, "40 to 50": 10, "50 to 60": 3, "60 to 70": 3, "70 to 80": 2, "over 80": 5}, "percent_of_heat_by_branch": {"1": 34, "2": 30, "3": 27, "4": 1, "5": 1, "6": 2, "7 to 24": 7}, "modes_that_carry_the_most_heat": [{"branch": 3, "at": "q = (0, 1/11, 0)", "equivalent_wavevectors": 2, "frequency_cm-1": 21, "speed_km_per_s": 3.9, "lifetime_ps": 240, "percent_of_heat": 4.0}, {"branch": 3, "at": "q = (0, 0, 1/11)", "equivalent_wavevectors": 2, "frequency_cm-1": 25, "speed_km_per_s": 4.2, "lifetime_ps": 160, "percent_of_heat": 3.2}, {"branch": 3, "at": "q = (1/5, 0, −1/11)", "equivalent_wavevectors": 2, "frequency_cm-1": 26, "speed_km_per_s": 4.1, "lifetime_ps": 160, "percent_of_heat": 3.1}, {"branch": 3, "at": "q = (1/5, 0, 0)", "equivalent_wavevectors": 2, "frequency_cm-1": 22, "speed_km_per_s": 3.9, "lifetime_ps": 180, "percent_of_heat": 3.0}, {"branch": 3, "at": "q = (1/5, 1/11, −1/11)", "equivalent_wavevectors": 4, "frequency_cm-1": 35, "speed_km_per_s": 4.2, "lifetime_ps": 74, "percent_of_heat": 2.5}, {"branch": 3, "at": "q = (1/5, 1/11, 0)", "equivalent_wavevectors": 4, "frequency_cm-1": 34, "speed_km_per_s": 4.1, "lifetime_ps": 78, "percent_of_heat": 2.5}, {"branch": 3, "at": "q = (0, 1/11, 1/11)", "equivalent_wavevectors": 4, "frequency_cm-1": 35, "speed_km_per_s": 4.2, "lifetime_ps": 67, "percent_of_heat": 2.3}, {"branch": 2, "at": "q = (0, 1/11, 1/11)", "equivalent_wavevectors": 4, "frequency_cm-1": 17, "speed_km_per_s": 2.4, "lifetime_ps": 190, "percent_of_heat": 2.2}], "heat_capacity_weighted_anharmonic_linewidth_percent_of_frequency": 3.2, "that_linewidth_without_four_phonon_scattering_percent": 2.1, "cubic_forces_at_classical_thermal_displacements_percent_of_harmonic": 22, "four_phonon_percent_of_heat_carrying_phonons_scattering": 17, "tunnelling_percent_of_conductivity": 2}, "ground_state": {"method": "r²SCAN", "program": "dft", "energy_above_hull_meV_per_atom": 2, "magnetic_order": "none"}, "notes_on_the_results": {"notes": ["The conductivity would be 21% higher without four-phonon scattering, and unchanged in the relaxation-time approximation.", "Our own correction for the longest sound waves, which phono3py's mesh samples poorly, gives 17% of the conductivity.", "A separate calculation of its harmonic spectrum, by frozen waves, found no imaginary mode at its own wavevectors."]}, "run_times": {"this_property": ["Drawing of randomly displaced supercells: 1 s on 4 vCPUs (Intel Xeon).", "r²SCAN single point, 100 runs: from 19 s (32 atoms, 12 k-points) to 58 s (40 atoms, 12 k-points) on 16 vCPUs, summing to 61 min.", "r²SCAN single point, 82 runs: from 33 s (24 atoms, 9 k-points) to 2.3 min (32 atoms, 9 k-points) on 4 vCPUs, summing to 1.7 h.", "phono3py and FourPhonon, phonon Boltzmann transport with three-phonon scattering and randomly sampled four-phonon processes, after a fit of force constants to given forces (8 atoms, 1,210 three-phonon q-points): 4.7 min on 16 vCPUs (AMD EPYC).", "Together these used 24 vCPU-hours."]}}